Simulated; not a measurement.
{"what": "The least recoil energy that knocks MoS off a surface, as in sputtering and in the ion step of plasma atomic layer etching", "surface": "bare Mo(100), then modified (added S: 12 in the cell, or 15.2 per nm²)", "kick": "It's given to the group MoS, led by its Mo, with ligands that it shared with its neighbours, along the outward normal. All its atoms get the same velocity, whereas a real collision usually hits one. Of a recoil of the Mo alone, only 75% would be the motion of the group as a whole, so its threshold could be quite different.", "series": "Other records change the material, its ending, the modifier, its coverage, the kicked atoms or the angle.", "method": "Born–Oppenheimer molecular dynamics in plane-wave PAW DFT, with r²SCAN in VASP, a cutoff of 400 eV and no dipole correction. It has a shifted 2×2 mesh, Gaussian smearing of 0.2 eV, whose free energy it follows, and the PAW files Mo and S.", "search": "The kicked atoms are given one common velocity, and the rest start still, at 0 K. Velocity Verlet moves them on VASP's forces, with no thermostat and a time step that keeps each move under about 0.1 Å. As bonds stretch, the electrons are solved again from spin-polarised starts, and a lower state is taken. A trial near the threshold then goes back to about where that state became the lower. The energy that it still gains is added to the outward motion of the kicked atoms and their ligands. A trial ends once the leading atom has turned back, or has come clear, with whatever it carries, by 2.5 Å more than the covalent radii's sum and at least 4 Å, or by 0.8 Å less once it's over the whole slab and pulled by under 0.2 eV/Å. One that does neither in 1.6 ps or 700 steps, or that nears the slab's next image, counts as not leaving. One that is clear counts as leaving if it has energy to spare. That is its kinetic energy along the normal, less the binding that remains and the numerical drift of the total energy, of which a hot molecule, or one with atoms that weren't kicked, is charged only its rise's share. The binding comes from the slab and the fragment calculated apart, each neutral and as it stands. Kicks are tried until one that takes it off and one that doesn't lie within 6%. That assumes that a stronger kick never does less, which can fail where the atom runs into others or can take them with it. Where that seemed likely, a weaker kick was tried too.", "limits": "This is one site and one direction, and counts only the first flight. What leaves is taken to be neutral, and the electrons stay in their lowest state that was found. Their total spin is free to change, which a real flight may be too quick for, and would then cost more. There are no vibrations, which would spread the threshold, and no spin–orbit coupling, which would lower it for a heavy open-shell atom. It isn't the ion energy at which sputtering begins, since an ion passes on only part of its energy, and that has to be turned outwards.", "check_against_measurements": "Three thresholds in r²SCAN were checked against electron-beam damage. A threshold's largest part is the energy to free an atom, which was checked by 24 elements' cohesive energies, without zero-point or spin–orbit terms. In r²SCAN those are a mean of 0.36 eV (6%) off, and the differences between elements 0.51 eV (25%), of which 94% have the right sign. The three thresholds meet the marks that were set beforehand, but those differences miss theirs, of 20%, so a comparison between elemental solids is rough. Mo's own cohesive energy is 5.70 eV, 16.5% under the measured one (Kittel, 2005). Its bonds to other elements weren't checked.", "slab": "Mo₅₆S₁₂, over 79 Å². The slab was cut from the bulk crystal, with 7 atomic layers. The lowest 2 are held at the bulk's places. The modified layer is the lowest, in r²SCAN+rVV10 in our DFT code, of those that learned potentials proposed after 18,281 trial structures. A plasma leaves a layer that is less ordered, and often thicker. Its lattice is r²SCAN+rVV10's, from our DFT code. Its free atoms were relaxed in r²SCAN in VASP, to a largest force of 0.03 eV/Å.", "threshold_in_r²SCAN": {"eV": 10.2, "between_eV": [9.838, 10.38], "found": "where the spare energy vanishes, by interpolation", "the_Mo_leaves_just_above_it_as": "MoS", "ratio_to_the_frozen_removal_energy": 1.12}, "the_kicked_atoms": {"about": "In r²SCAN, before the kick. Bonds are judged by distance, up to 1.25 times the covalent radii's sum, but none is counted between a compound's cations, and only one for an H on a non-metal. Bader's charges scatter by about 0.1 e between like atoms.", "kicked_mass_Da": 128.0, "depth_of_the_Mo_under_the_highest_atom_Å": 1.52, "bonds_to_the_rest_Å": {"Mo–Mo": [2.72, 2.72, 2.85, 3.14, 3.15, 3.31], "Mo–S": [2.38, 2.44, 2.44, 2.54], "S–Mo": [2.38, 2.44]}, "bonds_within_the_group_Å": {"Mo–S": [2.38]}, "in_the_way": "Going straight, a kicked Mo would pass 1.84 Å from S 61. They're 2.38 Å apart at rest, and their covalent radii sum to 2.59. So it probably has to squeeze past, and the threshold may not be a measure of its bonds alone.", "Bader_charges_e": {"the_kicked_Mo": 0.82, "the_whole_group": 0.2, "mean_of_the_atoms_that_hold_it": {"Mo": 0.62, "S": -0.85}}}, "frozen_removal_energy": {"about": "The energy to take the kicked atoms far away with every atom frozen, theirs and the slab's, as single points on the r²SCAN structure. The slab and the free atoms are each neutral, and each the lowest that a few starting spins led to. The other methods start from r²SCAN's electronic states, and only rVV10 has long-range dispersion. Nothing relaxes, so it's more than a desorption energy.", "eV": {"r²SCAN": 9.07, "r²SCAN+rVV10": 9.65, "PBEsol": 10.76, "RPBE": 8.13}, "the_methods": "agree that it costs energy", "spread_eV": 2.63, "spread_%_of_r²SCAN's": 29.0, "moments_in_r²SCAN_μB": {"free MoS": 4, "the slab that is left": 0.0}}, "trials_in_r²SCAN": [{"kick_eV": 9.838, "outcome": "MoS comes clear, but would fall back", "after_fs": 406, "steps_calculated": 110, "highest_rise_of_the_group's_centre_Å": 5.42, "kinetic_energy_along_the_normal_eV": 0.07, "binding_that_remains_eV": 0.23, "spare_eV": -0.18, "gained_by_changes_of_spin_state_eV": 0.01, "drift_of_the_total_energy_%_of_the_kick": 0.2}, {"kick_eV": 10.38, "outcome": "MoS leaves", "after_fs": 318, "steps_calculated": 91, "highest_rise_of_the_group's_centre_Å": 5.47, "kinetic_energy_along_the_normal_eV": 0.36, "binding_that_remains_eV": 0.24, "spare_eV": 0.11, "gained_by_changes_of_spin_state_eV": 0.01, "drift_of_the_total_energy_%_of_the_kick": 0.1}, {"kick_eV": 10.95, "outcome": "MoS leaves", "after_fs": 300, "steps_calculated": 89, "highest_rise_of_the_group's_centre_Å": 5.62, "kinetic_energy_along_the_normal_eV": 0.54, "binding_that_remains_eV": 0.26, "spare_eV": 0.27, "gained_by_changes_of_spin_state_eV": 0.01, "drift_of_the_total_energy_%_of_the_kick": 0.1}, {"kick_eV": 11.55, "outcome": "MoS leaves", "after_fs": 281, "steps_calculated": 87, "highest_rise_of_the_group's_centre_Å": 5.69, "kinetic_energy_along_the_normal_eV": 0.69, "binding_that_remains_eV": 0.28, "spare_eV": 0.4, "gained_by_changes_of_spin_state_eV": 0.01, "drift_of_the_total_energy_%_of_the_kick": 0.1}, {"kick_eV": 12.18, "outcome": "MoS leaves", "after_fs": 243, "steps_calculated": 81, "highest_rise_of_the_group's_centre_Å": 5.55, "kinetic_energy_along_the_normal_eV": 1.02, "binding_that_remains_eV": 0.23, "spare_eV": 0.78, "gained_by_changes_of_spin_state_eV": 0.01, "drift_of_the_total_energy_%_of_the_kick": 0.1}, {"kick_eV": 13.0, "outcome": "MoS leaves", "after_fs": 213, "steps_calculated": 77, "highest_rise_of_the_group's_centre_Å": 5.52, "kinetic_energy_along_the_normal_eV": 1.75, "binding_that_remains_eV": 0.23, "spare_eV": 1.51, "gained_by_changes_of_spin_state_eV": 0.01, "drift_of_the_total_energy_%_of_the_kick": 0.1}], "the_slowest_flight_that_left": {"about": "In r²SCAN, after the kick of 10.38 eV. The rise, the kinetic energy and the pull are along the normal, for the centre of mass of the kicked atoms with any ligands that hung on them, less any that have broken away. Their moment is that within the PAW spheres, which hold only part of it.", "columns": ["fs", "rise_Å", "kinetic_energy_eV", "the_cell's_potential_energy_eV", "pull_back_eV_per_Å", "moment_μB"], "rows": [[14.66, 0.55, 8.04, 2.13, 6.27, 0.0], [30.36, 1.05, 5.63, 3.39, 3.07, 1.44], [47.47, 1.52, 4.66, 4.89, 1.57, 1.54], [66.64, 2.01, 3.86, 5.73, 1.7, 2.24], [90.47, 2.55, 3.0, 6.17, 1.35, 2.55], [115.37, 3.05, 2.55, 6.67, 0.52, 2.44], [140.82, 3.53, 2.14, 7.15, 1.31, 2.78], [173.34, 4.06, 1.36, 8.02, 1.49, 2.92], [211.34, 4.53, 0.78, 8.19, 0.88, 3.11], [262.3, 5.03, 0.51, 8.46, 0.41, 2.99]], "hardest_pull_eV_per_Å": 6.27, "at_a_rise_of_Å": 0.55, "as_MoS_comes_clear": {"angle_from_the_normal_deg": 28, "kinetic_energy_of_its_sideways_motion_eV": 0.1, "kinetic_energy_of_its_rotation_and_vibration_eV": 0.34, "kinetic_energy_of_the_slab_eV": 1.08, "largest_move_of_an_atom_of_the_slab_Å": 0.41}}, "tests_of_the_method": {"The frozen removal energy in r²SCAN on a shifted 4×4 mesh": {"eV": 9.1, "difference_eV": 0.02, "difference_%": 0.3}}, "structure": {"about": "In Å, with atoms counted from 0.", "cell": [[8.893, 0.0, 0.0], [0.0, 8.893, 0.0], [0.0, 0.0, 26.0]], "symbols": ["Mo", "Mo", "Mo", "Mo", "Mo", "Mo", "Mo", "Mo", "Mo", "Mo", "Mo", "Mo", "Mo", "Mo", "Mo", "Mo", "Mo", "Mo", "Mo", "Mo", "Mo", "Mo", "Mo", "Mo", "Mo", "Mo", "Mo", "Mo", "Mo", "Mo", "Mo", "Mo", "Mo", "Mo", "Mo", "Mo", "S", "S", "Mo", "Mo", "Mo", "Mo", "Mo", "Mo", "Mo", "Mo", "Mo", "Mo", "Mo", "Mo", "Mo", "Mo", "Mo", "Mo", "Mo", "Mo", "Mo", "Mo", "S", "S", "S", "S", "S", "S", "S", "S", "S", "S"], "positions": [[0.0, 2.223, 2.0], [2.223, 4.446, 2.0], [0.0, 6.67, 2.0], [2.223, 0.0, 2.0], [4.446, 2.223, 2.0], [6.67, 4.446, 2.0], [4.446, 6.67, 2.0], [6.67, 0.0, 2.0], [0.0, 0.0, 3.572], [2.223, 2.223, 3.572], [0.0, 4.446, 3.572], [2.223, 6.67, 3.572], [4.446, 0.0, 3.572], [6.67, 2.223, 3.572], [4.446, 4.446, 3.572], [6.67, 6.67, 3.572], [0.001, 6.669, 5.12], [2.224, -0.001, 5.12], [-0.004, 2.227, 5.134], [2.22, 4.45, 5.135], [0.007, 4.44, 6.689], [2.23, 6.663, 6.689], [-0.003, 0.003, 6.707], [2.22, 2.226, 6.707], [0.029, 2.194, 8.313], [2.252, 4.417, 8.313], [-0.018, 6.687, 8.151], [2.205, 0.018, 8.151], [-0.088, 0.088, 10.092], [2.135, 2.311, 10.092], [0.04, 4.407, 9.773], [2.263, 6.63, 9.773], [-0.666, 5.109, 12.447], [1.56, -1.558, 12.447], [-0.272, 2.495, 11.826], [1.951, 4.718, 11.827], [-2.201, 4.424, 10.673], [-0.234, 0.234, 12.599], [4.447, 11.115, 5.12], [6.67, 4.445, 5.12], [4.443, 6.673, 5.134], [6.666, 8.896, 5.134], [4.453, 8.886, 6.689], [6.676, 11.109, 6.689], [4.443, 4.449, 6.707], [6.666, 6.673, 6.707], [4.475, 6.641, 8.313], [6.698, 8.864, 8.313], [4.429, 11.133, 8.151], [6.652, 4.464, 8.151], [4.358, 4.534, 10.092], [6.581, 6.758, 10.092], [4.486, 8.853, 9.773], [6.709, 11.076, 9.773], [3.781, 9.556, 12.447], [6.007, 2.889, 12.447], [4.175, 6.941, 11.826], [6.397, 9.165, 11.827], [3.348, 7.768, 13.964], [6.436, 6.903, 12.599], [4.213, 4.68, 12.599], [1.123, -3.346, 13.963], [8.915, 6.647, 10.675], [1.989, 2.457, 12.599], [-1.098, 3.321, 13.964], [4.469, 11.093, 10.675], [2.245, -0.022, 10.673], [5.569, 9.993, 13.963]], "held_atoms": [0, 1, 2, 3, 4, 5, 6, 7, 8, 9, 10, 11, 12, 13, 14, 15], "kicked_atoms": [32, 64], "direction_of_the_kick": [0, 0, 1], "moves_of_over_0.2_Å_by_the_end_of_the_trial_at_10.38_eV": {"Mo 32": [0.35, -0.62, 5.37], "Mo 34": [-0.14, -0.12, -0.17], "S 36": [0.2, -0.03, 0.36], "Mo 56": [-0.21, 0.04, 0.11], "S 58": [-0.12, 0.17, 0.14], "S 61": [0.18, -0.08, -0.1], "S 64": [-0.28, 1.39, 5.75]}}, "run_times": ["r²SCAN relaxation in VASP (68 atoms): 1,729 s on 32 vCPUs (AMD EPYC).", "single point in VASP (r²SCAN), 10 runs (66 to 68 atoms): 379 to 1,450 s each on 32 vCPUs (AMD EPYC, Intel Xeon).", "single points of a free atom or molecule in VASP, in several spin states (r²SCAN), 7 runs (2 atoms): 276 to 563 s each on 16 vCPUs (AMD EPYC, Intel Xeon).", "a leg of a r²SCAN trajectory in VASP, 20 runs (68 atoms): 2,654 to 9,290 s each on 32 vCPUs (AMD EPYC, Intel Xeon).", "single points in VASP (r²SCAN, r²SCAN+rVV10, PBEsol, RPBE), 2 runs (66 to 68 atoms): 399 to 531 s each on 32 vCPUs (AMD EPYC, Intel Xeon).", "single points of a free atom or molecule in VASP, in several spin states (r²SCAN, r²SCAN+rVV10, PBEsol, RPBE) (2 atoms): 536 s on 16 vCPUs (AMD EPYC).", "r²SCAN single point in VASP, with Bader's charges by critic2 (68 atoms): 445 s on 32 vCPUs (Intel Xeon)."]}